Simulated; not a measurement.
{"formula": "AgCd2AlTe4", "space_group": "I-42m", "property": "point defect", "of": {"defect": "In on Cd's site"}, "method": {"name": "r²SCAN+rVV10 supercell at one k-point, searched from several starting structures in PBEsol, corrected for its size, and set against HSE06's band edges", "program": "VASP 6.6.1, with our DFT code for the band edges and the permittivity, and pydefect 0.10.1 for the correction", "known_error": "Twenty donors' levels were 0.15 eV from measured ones on average, but the seven deeper than 0.1 eV were 0.4 off and the worst 1.4; formation energies were 0.5 eV off for Schottky and Frenkel pairs, nearly all in halides, and a like calculation of neutral oxygen vacancies was 0.8 eV off."}, "notes": ["Charges from +1 to −1 were calculated, in a supercell of 48 atoms whose images lie 11.9 Å apart. There, at one mean-value k-point, away from Γ, VASP relaxed eight defect structures with PBEsol, and then, with r²SCAN+rVV10, the best at each charge that the defect held. A relaxation stops, often at its first step in the second functional, once it is predicted to gain under 4 meV more in the first or 8 meV in the second, and that gain is counted. One that runs out of steps may have up to 50 meV left. The size correction (after Kumagai and Oba) uses a static permittivity of 9.9 to 10.2 by axis.", "The remaining notes are on the crystal's structure and ground state.", "r²SCAN+rVV10 puts Cu's and Ag's filled d levels too high, so such a compound's gap is typically 0.6 to 1.1 eV too narrow, and can close.", "With spin–orbit coupling a gap in r²SCAN+rVV10 is usually too narrow, so it needn't be nearer the real one than the gap without."], "caution": "Some of these results are doubtful; see the notes after them.", "values": {"host_band_gap_eV": 1.82, "stable_charges": null, "transition_levels": [{"charges": "+1/0", "above_valence_band_eV": null, "below_conduction_band_eV": null}, {"charges": "0/-1", "above_valence_band_eV": null, "below_conduction_band_eV": null}], "formation_energy_with_fermi_level_at_valence_band_top_eV": {"+1": -0.56, "0": null, "-1": 2.64}, "formation_energy_with_fermi_level_in_mid_gap_eV": null, "growth_for_these_energies": {"favours_the_defect": "most", "chemical_potentials_from_elements_at_0_K_eV": {"In": -0.66, "Cd": -0.7}, "in_equilibrium_with": ["elemental Ag", "solid CdInAlTe₄ from OQMD"]}, "unpaired_electrons": {"+1": 0, "0": 1, "-1": 0}}, "structure": {"cell": {"a": 6.43, "c": 12.526}, "sites": [["Ag", "2a", 0, 0, 0], ["Cd", "4d", 0, 0.5, 0.25], ["Al", "2b", 0, 0, 0.5], ["Te", "8i", 0.2391, 0.2391, 0.3825]], "relaxed_in": "r²SCAN+rVV10", "starting_structure": "a calculated one, made by putting other elements into a structure from the Materials Project or the Crystallography Open Database and relaxing it with the learned potential PET-OMat"}, "ground_state": {"method": "r²SCAN+rVV10", "program": "our DFT code", "energy_above_hull_meV_per_atom": 1, "magnetic_order": "none"}, "notes_on_the_results": {"notes": ["Aligned by the mean electrostatic potential, HSE06's valence-band top lies 0.27 eV below r²SCAN+rVV10's, and its conduction-band bottom 0.15 eV above r²SCAN+rVV10's, whose gap is 1.40 eV with the supercell's settings. These values leave out spin–orbit coupling, which narrows the ground state's gap by 0.20 eV. Unless it is said below, a deep level stays put while those edges move, so its depth changes by that edge's shift.", "The charges' crossing (+1/−1) lies 1.60 eV above the valence-band top.", "At a charge of +1, it has 4 Te at 2.81 Å, where Cd had 4 Te at 2.82 Å. At a charge of −1, it has 1 Ag at 2.96 Å, 3 Te at 3.00 to 3.03 Å, 1 Cd at 3.20 Å and 1 Al at 3.28 Å, where Cd had 4 Te at 2.82 Å (of which 1 Te is now 4.39 Å away), and lies 2.0 Å off the site. At a charge of 0 the defect has the localised electron. 34% of its orbital is on one In, with 48% in all on four Te nearby. The In's 4 bonds to Te, of 2.81 Å, lengthen by 0.15 Å.", "The following capture's numbers are only for information, and aren't settled, since the energy of one of its two charges isn't. At a charge of 0 the defect can capture a hole from the valence-band top, which frees 1.54 eV. The atoms then move, by 4.4 amu^½ Å in mass-weighted distance, and give 0.35 eV to phonons, so the emission peaks at 1.19 eV. Of that relaxation, 0.05 eV is the correction for the cell's size, mostly for the ions' polarisation beyond it. The motion and its forces are only those within the cell. By the forces that set off that motion, the phonons' mean energy is 18 meV, and so the Huang–Rhys factor is 20. That makes the band 0.19 eV wide at half its height in the cold, and 0.32 eV at 300 K. The two states' parabolas cross 1.00 eV up, which is the classical barrier to capture without light. Any error in HSE06's gap passes into these energies.", "At a charge of 0 the electron is loosely trapped. In our tests such ones came out up to 1.1 eV deeper than in HSE06, so that charge's energy and levels aren't settled. That charge may be the lowest in mid-gap, so the energy there isn't settled.", "These numbers aren't settled, and are only for information. The charges that came out stable are +1, 0 and −1. With the Fermi level at the valence-band top, the formation energy came out at 0.99 eV at a charge of 0. A localised carrier's energy is from an orbital of the distorted cell without it, and moves with its band edge from r²SCAN to HSE06. Counted from the valence-band top, the runs put the level (+1/0) at 1.54 eV and the level (0/−1) at 1.66 eV. In mid-gap the formation energy came out at 0.36 eV.", "With the Fermi level less than 0.56 eV above the valence-band top its energy is below zero, so it would form until it had pushed the Fermi level back.", "At a charge of −1 it has moved so far that it is really an interstitial beside a vacancy. Only the nearest neighbours are listed, so longer bonds may be left out."]}, "run_times": {"this_property": ["Our DFT code, r²SCAN single point, 2 runs (8 atoms): 5 s (32 k-points) and 8 s (147 k-points) on 4 vCPUs.", "Our DFT code, r²SCAN single point with band energies, 3 runs (8 atoms): from 6 s (32 k-points, bands at 3 k-points) to 9 s (75 k-points, bands at 4 k-points) on 4 vCPUs, summing to 24 s.", "Our DFT code, HSE06 single point with band energies (8 atoms, 75 k-points, bands at 1 k-point): 62 s on 16 vCPUs (AMD EPYC).", "Our DFT code, r²SCAN DFPT Γ-point phonons, permittivity and Born charges with their ground state (8 atoms, 5×5×5 k-mesh, further k-points of its own for the field's response): 63 s on 16 vCPUs (AMD EPYC).", "pydefect, finite-size charge corrections, 12 runs: 2 to 3 s each on 4 vCPUs, summing to 29 s.", "Its runs, timed or not, include those on the perfect crystal, and any on an element, but not those behind its hull of competing phases."]}}